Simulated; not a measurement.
{"formula": "BiB3O6", "space_group": "C2", "property": "relaxed structure and ground state", "method": {"name": "BEEF-vdW", "program": "VASP 6.6.1", "in_general": "The crystal is relaxed with density functional theory in VASP, a plane-wave PAW code, using BEEF-vdW, a nonlocal van der Waals functional that was trained on molecules, solids and surfaces, with spin. DFT starts from a learned potential's guess (PET-MAD or PET-OMat) where that lies near the starting structure, and from the starting structure too where the guess goes far. A few collinear magnetic orders are tried wherever a moment survives, and the relaxation keeps the starting symmetry unless such an order lowers it. All this is at 0 K, for perfectly ordered crystals, without zero-point energy, spin–orbit coupling or a Hubbard U. VASP gives the energies, forces and stresses, and our own optimiser moves the atoms and the cell, with the stress corrected for the finite cutoff.", "caveats": ["Spin–orbit coupling, which is left out, may narrow this gap. In our tests on 266 insulators with bismuth, pooled over methods from PBE and r²SCAN to hybrids and G₀W₀, it took 0.45 eV off the gap in the median, and up to 1.7."]}, "values": {"volume_Å3_per_atom": 12.33, "density_g_per_cm3": 4.54, "formation_energy_eV_per_atom": -2.138, "band_gap_eV": 3.99, "least_direct_gap_eV": 4.36, "magnetic_order": "none"}, "structure": {"cell": {"a": 6.946, "b": 5.509, "c": 6.692, "beta": 105.61}, "sites": [["Bi", "2a", 0, 0, 0], ["B", "2b", 0, 0.754, 0.5], ["B", "4c", 0.2505, 0.5884, 0.3068], ["O", "4c", 0.0963, 0.9157, 0.6817], ["O", "4c", 0.1526, 0.5992, 0.4547], ["O", "4c", 0.2173, 0.7218, 0.1263]], "relaxed_in": "BEEF-vdW", "starting_structure": "a measured one from the Crystallography Open Database", "before_relaxation": {"space_group": "C2", "cell": {"a": 7.116, "b": 4.993, "c": 6.508, "beta": 105.62}, "sites": [["Bi", "2a", 0, 0, 0], ["B", "2b", 0, 0.709, 0.5], ["B", "4c", 0.248, 0.556, 0.306], ["O", "4c", 0.092, 0.885, 0.684], ["O", "4c", 0.146, 0.541, 0.451], ["O", "4c", 0.208, 0.706, 0.124]]}}, "measured": ["Measured at an unlisted temperature: a = 7.116 Å, b = 4.993 Å, c = 6.508 Å and β = 105.62° (Acta Crystallographica C 40, 343, 1984; COD 2018871). The relaxed volume is 10.8% larger. In the measured cell, the relaxed fractional coordinates put every atom within 0.16 Å of its measured place."], "notes_on_the_results": {"notes": ["Relaxed BiB₃O₆: space group C2, 10 atoms in the primitive cell, 12.33 Å³ per atom, 4.54 g/cm³", "Neighbours: Bi has 6 O (2 at 2.16, 2 at 2.44 and 2 at 2.64 Å, the nearest two 89° apart). B1 has 4 O (2 at 1.45 and 2 at 1.51 Å). B2 has 3 O (1 at 1.34, 1 at 1.38 and 1 at 1.41 Å). O1 has 2 B at 1.41 and 1.51 Å (127° apart) and 1 Bi at 2.44 Å. O2 has 2 B at 1.34 and 1.45 Å (136° apart). O3 has 1 B at 1.38 Å and 2 Bi at 2.16 and 2.64 Å.", "Formation energy: −2.138 eV per atom, from rhombohedral Bi (space group R-3m), α-rhombohedral B (space group R-3m) and O₂ molecules.", "Magnetism: no moments survive from a start with parallel spins.", "Band gap (BEEF-vdW): 3.99 eV, indirect, from the zone-boundary point k = (1, 0, −0.5) to the zone-boundary point k = (0, 0, 0.5). The least direct gap is 4.36 eV, at a point near k = (0.95, 0, −0.23). Spin–orbit coupling, which is left out, may narrow this gap. In our tests on 266 insulators with bismuth, pooled over methods from PBE and r²SCAN to hybrids and G₀W₀, it took 0.45 eV off the gap in the median, and up to 1.7. Here k is in the reciprocal axes of the conventional cell."]}, "run_times": {"this_calculation": ["VASP, BEEF-vdW single point, 2 runs (10 atoms): 38 s (192 k-points) and 44 s (48 k-points, spin-polarised, light settings) on 16 vCPUs (AMD EPYC).", "The learned potential PET-OMat, finite-difference Hessian to precondition DFT's relaxation, 2 runs (10 atoms): 8 to 14 s each on 4 vCPUs (AMD EPYC).", "VASP, BEEF-vdW relaxation, 2 runs (10 atoms, 48 k-points): 78 s (3 steps) and 3.1 min (7 steps) on 16 vCPUs (AMD EPYC).", "VASP, BEEF-vdW single point with band energies (10 atoms, 75 k-points, bands at 192 k-points): 45 s on 16 vCPUs (AMD EPYC).", "Together these used 1.8 vCPU-hours."]}}